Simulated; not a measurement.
{"formula": "ScSbSe3", "space_group": "P2_1/m", "property": "Seebeck coefficient against doping and temperature", "of": {"carriers": "holes"}, "method": {"name": "Boltzmann equation at a constant relaxation time, on HSE06's bands with spin–orbit coupling, as our own script fitted them to its levels and r²SCAN's", "program": "The DFT code and BoltzTraP2 26.3.1", "known_error": "In our tests on 16 doped crystals with gaps under 1 eV in r²SCAN, it missed 66 measured coefficients by 20 μV/K in the median, and nine in ten by under 70. Our checks add no k-points between the lines that a note describes, so a value can occasionally be off by several times what they show, above all where many bands cross near an edge, as in a supercell."}, "notes": ["Each mass is that of one parabolic band with as many holes and the same conductivity or Seebeck coefficient. Those are of the holes alone, and count the undoped crystal's own among them.", "The values without an axis are for grains of all orientations side by side. In so low a symmetry the axes are the conductivity's principal ones, which are found anew at each doping and temperature.", "While one sign of carrier conducts, the coefficient depends on how the relaxation time changes with energy, and not on its length. The second set of values has scattering in proportion to the density of states, which in doped crystals missed measurements by more, nearly always falling short, and sometimes had the wrong sign.", "The highest power factor is sought among the dopings of 10¹⁷ to 10²¹ per cm³ that give the coefficient the carriers' own sign, and leave the Fermi level within 0.5 eV of the gap.", "Doping only moves the Fermi level in the static crystal's bands, which is crude at 10²¹ per cm³. Phonon drag and polarons are left out, and whether the crystal can be so doped or so heated isn't calculated.", "The remaining notes are on the crystal's structure and ground state.", "Without spin–orbit coupling, a narrow gap in r²SCAN+rVV10 of a compound of Sb, Te, Hg or Tl can be too wide as well as too narrow."], "caution": "Some of these results are doubtful; see the notes after them.", "structure": {"cell": {"a": 7.007, "b": 3.888, "c": 9.657, "beta": 89.94}, "sites": [["Sc", "2e", 0.0688, 0.25, 0.326], ["Sb", "2e", 0.4195, 0.25, 0.7017], ["Se", "2e", 0.0876, 0.25, 0.8323], ["Se", "2e", 0.397, 0.25, 0.1587], ["Se", "2e", 0.7772, 0.25, 0.5095]], "relaxed_in": "r²SCAN+rVV10", "starting_structure": "a calculated one from the Alexandria database"}, "values": {"net_doping_per_cm3": [1e+18, 1e+19, 1e+20, 1e+21], "seebeck_coefficient_microvolt_per_K": {"300 K": [430, 236, 76, 19], "600 K": [514, 317, 136, 36], "900 K": [552, 368, 181, 50]}, "seebeck_coefficient_with_scattering_by_density_of_states_microvolt_per_K": {"300 K": [394, 201, 48, 16], "600 K": [469, 272, 91, 19], "900 K": [506, 316, 127, 20]}, "seebeck_coefficient_by_axis_microvolt_per_K": {"best conducting": {"300 K": [424, 230, 72, 28], "600 K": [507, 310, 130, 53], "900 K": [550, 360, 173, 73]}, "second": {"300 K": [422, 228, 68, 15], "600 K": [499, 302, 167, 28], "900 K": [569, 408, 219, 37]}, "third": {"300 K": [460, 264, 94, -12], "600 K": [548, 351, 118, -13], "900 K": [538, 343, 150, -1]}}, "conductivity_over_relaxation_time_1e18_per_ohm_m_s": {"300 K": [0.052, 0.52, 4.9, 28], "600 K": [0.049, 0.49, 4.6, 28], "900 K": [0.046, 0.45, 4.2, 27]}, "conductivity_over_relaxation_time_by_axis_1e18_per_ohm_m_s": {"best conducting": {"300 K": [0.082, 0.81, 7.2, 41], "600 K": [0.074, 0.73, 6.6, 40], "900 K": [0.066, 0.65, 6.0, 39]}, "second": {"300 K": [0.048, 0.47, 4.0, 37], "600 K": [0.042, 0.41, 3.6, 36], "900 K": [0.036, 0.35, 3.7, 34]}, "third": {"300 K": [0.026, 0.28, 3.5, 7.4], "600 K": [0.032, 0.33, 3.6, 7.8], "900 K": [0.035, 0.34, 3.0, 8.1]}}, "undoped_seebeck_coefficient_microvolt_per_K": {"600 K": 88, "900 K": 69}, "undoped_seebeck_coefficient_with_scattering_by_density_of_states_microvolt_per_K": {"600 K": 456, "900 K": 295}, "undoped_seebeck_coefficient_by_axis_microvolt_per_K": {"best conducting": {"600 K": -519, "900 K": -314}, "second": {"600 K": 400, "900 K": 301}, "third": {"600 K": 940, "900 K": 651}}, "undoped_conductivity_over_relaxation_time_1e18_per_ohm_m_s": {"600 K": 0.00016, "900 K": 0.0083}, "undoped_conductivity_over_relaxation_time_by_axis_1e18_per_ohm_m_s": {"best conducting": {"600 K": 0.00021, "900 K": 0.012}, "second": {"600 K": 0.00019, "900 K": 0.0094}, "third": {"600 K": 8e-05, "900 K": 0.0039}}, "undoped_carriers_of_each_sign_per_cm3": {"600 K": 1800000000000000.0, "900 K": 1e+17}, "fermi_level_below_the_valence_band_top_eV": {"300 K": [-0.07, 0.0, 0.12, 0.47], "600 K": [-0.19, -0.06, 0.1, 0.47], "900 K": [-0.33, -0.15, 0.06, 0.46]}, "conductivity_mass_in_electron_masses": {"300 K": [0.54, 0.54, 0.57, 0.99], "600 K": [0.57, 0.58, 0.61, 1.0], "900 K": [0.62, 0.63, 0.67, 1.0]}, "seebeck_mass_in_electron_masses": {"300 K": [0.61, 0.6, 0.57, 0.63], "600 K": [0.59, 0.58, 0.58, 0.6], "900 K": [0.58, 0.58, 0.58, 0.57]}, "highest_power_factor_over_relaxation_time_1e10_W_per_m_K2_s": {"300 K": 3.5, "600 K": 8.6, "900 K": 14}, "doping_at_that_power_factor_per_cm3": {"300 K": 3e+19, "600 K": 9e+19, "900 K": 2e+20}, "seebeck_coefficient_at_that_power_factor_microvolt_per_K": {"300 K": 144, "600 K": 147, "900 K": 151}, "gap_of_these_bands_eV": 1.08}, "ground_state": {"method": "r²SCAN+rVV10", "program": "dft", "energy_above_hull_meV_per_atom": 27, "magnetic_order": "none"}, "notes_on_the_results": {"notes": ["The bands are r²SCAN's, corrected by a fit to HSE06's own levels at 38 k-points. Near the edges the fit misses a point that is left out of it by about 6 meV, on average.", "The bands have a gap of 1.08 eV, against a gap of 0.77 eV in r²SCAN with spin–orbit coupling.", "Within 0.3 eV of their top, the valence bands have maxima at the zone-boundary point k = (0.5, 0, 0) (one valley). Here k is in the reciprocal axes of the conventional cell. Valleys with a barrier of under 15 meV between them count as one. Where two bands cross, the interpolation can make the crossing look like a valley.", "The sums count the calculated bands' states within 1.2 eV of the band edges, with BoltzTraP2's limit on the Fermi function's argument (fd._FD_XMAX) set to 60. For the second set, our script finds the mean squared velocity at each energy in bins of 0.005 meV, on up to eight randomly shifted k-meshes.", "BoltzTraP2 interpolated the bands from 767 k-points that symmetry leaves distinct, and misses further points near the edges by about 1 meV. The crystal's lattice planes lie up to 9.7 Å apart, so each k-point near a band edge was put on a line of 12 across the zone, at right angles to those planes. As a check, the sums were repeated with lines of half as many, and with a Fourier series that is smoother from one line to the next, each time with other random shifts. That changes the given tables of Seebeck coefficients and conductivities by 1% or less, with a coefficient's size taken as at least 86 μV/K and at most 500.", "The undoped crystal's own electrons and holes change the coefficient by 10 μV/K or more up to 10¹⁸ per cm³ at 900 K, and the second set's often at heavier doping and lower temperature too. Those values hang on the gap, and on giving electrons and holes the same relaxation time.", "The undoped values hang on the gap, and the coefficient above all on the assumption that electrons and holes have the same relaxation time. At 600 K they hold only for a perfect crystal, since a real one's defects can outnumber so few carriers. At 300 K so few carriers cross the gap that they aren't given."]}, "run_times": {"this_property": ["r²SCAN single point, 2 runs (10 atoms): 7 s (36 k-points) and 13 s (144 k-points) on 4 vCPUs (AMD EPYC).", "r²SCAN single point with band energies (10 atoms, 96 k-points, bands at 139 k-points): 12 s on 16 vCPUs (AMD EPYC).", "r²SCAN single point with band energies (10 atoms, 96 k-points, bands at 40 k-points): 18 s on 4 vCPUs (AMD EPYC).", "r²SCAN+SOC single point with band energies, 13 runs (10 atoms, 72 k-points): from 18 s (bands at 8 k-points) to 65 s (bands at 83 k-points) on 16 vCPUs, summing to 8.4 min.", "Gaussian-process model of a hybrid's correction to the bands, 3 runs: 2 s each on 4 vCPUs (AMD EPYC), summing to 6 s.", "HSE06+SOC single point with band energies, 3 runs (10 atoms, 18 k-points, light settings): from 2.8 min (bands at 9 k-points) to 2.9 min (bands at 12 k-points) on 16 vCPUs (AMD EPYC), summing to 8.6 min.", "BoltzTraP2, band interpolation and Boltzmann transport, 3 runs (10 atoms, 7 bands): from 12 s (767 irreducible k-points) to 14 s (599 irreducible k-points) on 4 vCPUs (AMD EPYC), summing to 40 s.", "BoltzTraP2, band interpolation and search for valleys (10 atoms, 7 bands, 358 irreducible k-points): 5 s on 4 vCPUs (AMD EPYC).", "Together these used 4.7 vCPU-hours."]}}